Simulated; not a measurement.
{"formula": "ScMg16Al12", "space_group": "I-43m", "property": "orbital make-up of the electronic states", "method": {"name": "r²SCAN, with Löwdin's projections of the states", "program": "our DFT code", "known_error": "In our tests on 61 crystals, our DFT code and VASP agreed within 0.05 eV on a centre and 1 point on a share nine times in ten, but another choice of orbitals often changes a share by 10 to 60% of itself, and typically moves a centre by 0.1 eV, or by 0.3 for an early metal's d and 0.7 for a metal's p."}, "notes": ["Our DFT code projects the states on free atoms' orbitals, made orthogonal by Löwdin's method, and our own script averages over energy, so counts and shares are approximate.", "A shell's centre is the mean energy of the middle 80% of its filled states, over all its element's atoms, and its marks are the means around their 10% and 90% points. Its count includes its share of the bonds, so a formally empty shell has one too.", "Energies are from the Fermi level, and states are counted down to −17 eV. A shell may have gaps between its marks, so its centre is a mean and needn't be a level. Weight in a distant band can pull a mark far out, and the centre too.", "Densities of states are of both spins, and are converged to about 5%, except beside narrow peaks and in dips. Those at the Fermi level are averaged over about 0.1 eV, so beside a steep edge they take in its tail.", "The d shell of Sc is wide enough to take in part of the neighbours' states, so its weight in the filled states and at the Fermi level can be too high."], "caution": "Some of these results are doubtful; see the notes after them.", "structure": {"cell": {"a": 10.43}, "sites": [["Sc", "2a", 0, 0, 0], ["Mg", "8c", 0.1755, 0.1755, 0.1755], ["Mg", "24g", 0.1425, 0.1425, 0.4609], ["Al", "24g", 0.0899, 0.0899, 0.7244]], "relaxed_in": "r²SCAN", "starting_structure": "a calculated one from the Materials Project"}, "values": {"filled_shells": {"Sc 3d": {"electrons_per_atom": 2.0, "centre_eV": -1.83, "lower_mark_eV": -5.3, "upper_mark_eV": -0.3}, "Al 3p": {"electrons_per_atom": 3.0, "centre_eV": -3.28, "lower_mark_eV": -6.6, "upper_mark_eV": -1.0}}, "states_at_the_fermi_level_per_eV_per_atom": 0.39, "mean_states_per_eV_per_atom_in_ranges_from_the_fermi_level": {"−1.5 to 0 eV": 0.34, "−0.3 to 0 eV": 0.35, "0 to 0.3 eV": 0.43, "0 to 1.5 eV": 0.48}, "shares_at_the_fermi_level_percent": {"Al 3p": 33, "Sc 3d": 7, "the rest": 60}, "states_at_the_fermi_level_per_eV_per_atom_of_its_element": {"Sc 3d": 0.83, "Al 3p": 0.31}}, "ground_state": {"method": "r²SCAN", "program": "our DFT code", "energy_above_hull_meV_per_atom": 18, "magnetic_order": "none"}, "notes_on_the_results": {"notes": ["Within 1.5 eV of the Fermi level the density of states, per eV and atom and averaged over about 0.1 eV, is highest (0.58) at +1.05 eV. Within 1.5 eV of the Fermi level it is lowest (0.19) at −0.70 eV.", "The rest of the states lies in shells that aren't named, such as most elements' outer s, or in no orbital, as between the atoms. At the Fermi level it is so large that the named shells are a poor description. Most metals' empty p shells aren't projected on, so their neighbours' counts and shares take in part of that weight.", "The remaining notes are on the crystal's structure and ground state.", "Learned potentials relaxed some other structures of this formula and put them higher, and DFT didn't calculate them, so one may still be lower."]}, "run_times": {"this_property": ["Our DFT code, r²SCAN single point with density of states (29 atoms, 5×5×5 k-mesh, 9×9×9 k-mesh for the density of states): 30 s on 16 vCPUs (AMD EPYC)."]}}